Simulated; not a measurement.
{"formula": "LaTe2", "space_group": "Pma2", "property": "relaxed structure and formation energy", "method": {"name": "r²SCAN+rVV10", "program": "dft", "known_error": "On compounds with a large volume per atom in our tests, it missed measured formation enthalpies by 0.06 eV per atom and volumes by 1.7% on average. Its competing phases and elements may have used any of our builds. Put on one zero, their energies agreed within 0.13 meV per atom in nine of ten, but about one magnetic run in fifty ended in another state."}, "notes": ["A learned potential took the relaxation's first steps, and DFT finished it. No distortion of lower symmetry was looked for, except any that an order of spins or orbitals brings, so the crystal may be unstable against one.", "The values with spin–orbit coupling rest on a further run, with no atom moved. All the others leave it out.", "The hull is built from a list of measured and predicted phases of these elements, in the same method. Most of those were relaxed by a learned potential and then loosely by DFT, which in a few left the potential's cell as it was.", "A label such as La1 counts that element's sites, in the structure's order.", "The formation energy is relative to double hcp La and trigonal Te."], "caution": "Some of these results are doubtful; see the notes after them.", "structure": {"cell": {"a": 9.173, "b": 4.559, "c": 9.192}, "sites": [["La", "2a", 0, 0, 0], ["La", "2c", 0.25, 0.4763, 0.4528], ["Te", "2a", 0, 0, 0.36], ["Te", "2b", 0, 0.5, 0.7276], ["Te", "2c", 0.25, 0.494, 0.093], ["Te", "2c", 0.25, 0.9426, 0.7262]], "relaxed_in": "r²SCAN+rVV10", "before_relaxation": {"source": "a calculated one from the Materials Project", "space_group": "Pma2", "cell": {"a": 9.239, "b": 4.571, "c": 9.239}, "sites": [["La", "2a", 0, 0, 0], ["La", "2c", 0.25, 0.4751, 0.4529], ["Te", "2a", 0, 0, 0.3599], ["Te", "2b", 0, 0.5, 0.7283], ["Te", "2c", 0.25, 0.495, 0.0936], ["Te", "2c", 0.25, 0.9393, 0.7266]]}}, "values": {"formation_energy_eV_per_atom": -1.641, "energy_above_hull_meV_per_atom": 0, "cohesive_energy_eV_per_atom": 4.72, "band_gap_eV": 0.0, "states_at_fermi_level_per_eV_per_atom": 0.09, "unenhanced_sommerfeld_coefficient_mJ_per_K2_per_mol_of_atoms": 0.22, "density_g_per_cm3": 6.81, "volume_Å3_per_atom": 32.03, "magnetic_order": "none", "formation_energy_with_spin_orbit_eV_per_atom": -1.637, "band_gap_with_spin_orbit_eV": 0.0, "states_at_fermi_level_with_spin_orbit_per_eV_per_atom": 0.1, "dimensions_of_bonding": 3, "is_polar": true, "nearest_neighbours_Å": {"Te–Te": 3.05, "La–Te": 3.27}, "neighbours": {"La1": "9 Te at 3.31 to 3.41 Å", "La2": "9 Te at 3.27 to 3.50 Å", "Te1": "5 La (2 at 3.27, 1 at 3.31 and 2 at 3.42 Å)", "Te2": "4 Te (2 at 3.05 and 2 at 3.42 Å) and 4 La (2 at 3.39 and 2 at 3.41 Å)", "Te3": "5 La (1 at 3.31, 2 at 3.33 and 2 at 3.36 Å)", "Te4": "4 Te (2 at 3.05 and 2 at 3.42 Å) and 4 La (1 at 3.29, 2 at 3.41 and 1 at 3.50 Å)"}, "lowest_mixture_of_other_formulas": [{"formula": "La6Te11", "space_group": "C222", "share_of_atoms": 0.708, "formation_energy_eV_per_atom": -1.717, "structure_is_from": "our own calculations"}, {"formula": "La2Te5", "space_group": "Cmcm", "share_of_atoms": 0.292, "formation_energy_eV_per_atom": -1.419, "structure_is_from": "the Materials Project"}], "energy_above_that_mixture_meV_per_atom": -11}, "measured": ["Measured at an unlisted temperature, in space group Pc: a = 9.190 Å, b = 9.107 Å, c = 9.070 Å and β = 90.04° (Stöwe, Journal of Solid State Chemistry 149, 155, 2000; COD 1521989). The relaxed volume is 1.3% larger. The relaxed crystal is more symmetric than the measured one: its cell's shape differs by strains of up to 0.4%, and its atoms are displaced by up to 0.12 Å. The measured crystal has twice as many atoms in its primitive cell.", "Measured on LaTe2 (Fe2As structure, P4/nmm): density 6.82 g/cm³.", "Measured on LaTe2 (P4/nmm): volume 31.74 Å³/atom (diffraction)."], "notes_on_the_results": {"notes": ["The states at the Fermi level are averaged over about 0.1 eV. Its bands overlap so little that this average may be what gives it most of them, so they and the Sommerfeld coefficient are only rough.", "Through its 9 Te, each La shares faces with 4 La, edges with 8 La, and corners with 4 La.", "Another structure of this formula, one from the Materials Project in space group P4bm, is level with the crystal, and has nearly the same volume.", "The relaxed crystal is itself among the listed phases, one from the Materials Project, and the Materials Project or the COD lists a sample in its space group.", "No lower state came from starting with parallel spins.", "It has no gap, as the valence and conduction bands overlap, by at least 0.14 eV.", "With spin–orbit coupling it has no gap, as the valence and conduction bands overlap by at least 0.15 eV. Without it there is none, as they overlap by at least 0.14 eV. The two overlaps come from different k-points, so a change in them needn't all be the coupling's.", "Its bands, in r²SCAN+rVV10, touch or overlap only slightly, and that functional can close a real gap."]}, "run_times": {"relaxation_and_ground_state": ["r²SCAN+rVV10 single point, 3 runs (12 atoms): from 19 s (90 k-points, light settings) to 35 s (96 k-points) on 4 vCPUs (AMD EPYC), summing to 81 s.", "r²SCAN+rVV10 single point, 3 runs (12 atoms): from 13 s (90 k-points, spin-polarised, light settings) to 15 s (224 k-points) on 16 vCPUs (AMD EPYC), summing to 42 s.", "r²SCAN+rVV10 relaxation, 2 runs (12 atoms): 22 s (108 k-points, 5 steps) and 26 s (60 k-points, 10 steps) on 16 vCPUs (AMD EPYC).", "r²SCAN+rVV10 single point with band energies, 4 runs (12 atoms, 72 k-points): from 15 s (bands at 39 k-points) to 49 s (bands at 349 k-points) on 16 vCPUs (AMD EPYC), summing to 1.7 min.", "r²SCAN+rVV10 single point with density of states (12 atoms, 72 k-points, 576-point k-mesh for the density of states): 19 s on 16 vCPUs (AMD EPYC).", "r²SCAN+rVV10+SOC single point with density of states (12 atoms, 72 k-points, 576-point k-mesh for the density of states): 1.7 min on 16 vCPUs (AMD EPYC).", "r²SCAN+rVV10+SOC single point with band energies (12 atoms, 72 k-points, bands at 15 k-points): 42 s on 16 vCPUs (AMD EPYC).", "Together these used 1.7 vCPU-hours."]}}